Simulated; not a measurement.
{"formula": "SrSbS2I", "space_group": "P2_1/m", "property": "orbital make-up of the electronic states", "method": {"name": "r²SCAN+rVV10, with Löwdin's projections of the states", "program": "our DFT code", "known_error": "In our tests on 61 crystals, our DFT code and VASP agreed within 0.05 eV on a centre and 1 point on a share nine times in ten, but another choice of orbitals often changes a share by 10 to 60% of itself, and typically moves a centre by 0.1 eV, or by 0.3 for an early metal's d and 0.7 for a metal's p."}, "notes": ["Our DFT code projects the states on free atoms' orbitals, made orthogonal by Löwdin's method, and our own script averages over energy, so counts and shares are approximate.", "A shell's centre is the mean energy of the middle 80% of its filled states, over all its element's atoms, and its marks are the means around their 10% and 90% points. Its count includes its share of the bonds, so a formally empty shell has one too.", "Energies are from the valence-band top, and states are counted down to −17 eV. A shell may have gaps between its marks, so its centre is a mean and needn't be a level. Weight in a distant band can pull a mark far out, and the centre too.", "The shares of the highest filled and the lowest empty state are means over any states that are degenerate with them. Those within 0.3 eV can differ, since a flatter band nearby can outweigh that state.", "The rest of the states lies in shells that aren't named, such as most elements' outer s, or in no orbital, as between the atoms. Most metals' empty p shells aren't projected on, so their neighbours' counts and shares take in part of that weight.", "The empty d shell of Sr is projected on for the shares, and not for the counts.", "The d shell of Sr is wide enough to take in part of the neighbours' states, so its weight in the filled states can be too high.", "These states are calculated without spin–orbit coupling, which would split I 5p and Sb 5p.", "The remaining notes are on the crystal's structure and ground state.", "The gap in r²SCAN+rVV10 is typically 20 to 30% too narrow, by our tests."], "values": {"filled_shells": {"Sb 5s": {"electrons_per_atom": 1.8, "centre_eV": -7.99, "lower_mark_eV": -13.3, "upper_mark_eV": -1.4}, "Sb 5p": {"electrons_per_atom": 2.4, "centre_eV": null, "lower_mark_eV": null, "upper_mark_eV": -1.0}, "S 3p": {"electrons_per_atom": 4.9, "centre_eV": -2.05, "lower_mark_eV": null, "upper_mark_eV": -0.6}, "I 5p": {"electrons_per_atom": 5.7, "centre_eV": -1.57, "lower_mark_eV": -2.6, "upper_mark_eV": -0.8}}, "shares_within_0.3_eV_of_the_valence_band_top_percent": {"S 3p": 49, "I 5p": 23, "Sb 5p": 13, "Sb 5s": 10, "Sr 4d": 3, "the rest": 2}, "shares_within_0.3_eV_of_the_conduction_band_bottom_percent": {"Sb 5p": 66, "S 3p": 12, "Sr 4d": 4, "I 5p": 1, "the rest": 17}, "shares_of_the_highest_filled_state_percent": {"S 3p": 42, "I 5p": 26, "Sb 5p": 16, "Sb 5s": 12, "Sr 4d": 2, "the rest": 2}, "shares_of_the_lowest_empty_state_percent": {"Sb 5p": 68, "S 3p": 8, "Sr 4d": 5, "the rest": 18}}, "structure": {"cell": {"a": 7.368, "b": 5.273, "c": 8.906, "beta": 106.15}, "sites": [["Sr", "2e", 0.2009, 0.25, 0.4341], ["Sb", "2e", 0.1647, 0.25, 0.9224], ["S", "2e", 0.9313, 0.25, 0.0759], ["S", "2e", 0.9644, 0.25, 0.6566], ["I", "2e", 0.5723, 0.25, 0.3051]], "relaxed_in": "r²SCAN+rVV10", "starting_structure": "a calculated one from the Alexandria database"}, "ground_state": {"method": "r²SCAN+rVV10", "program": "our DFT code", "energy_above_hull_meV_per_atom": 31, "magnetic_order": "none"}, "notes_on_the_results": {"notes": ["Part of Sb 5p lies far down, among the s bands, which pull its lower mark down to −11.7 eV, and can pull its centre too, which comes out at −3.87 eV, so neither is given as a value.", "Part of S 3p lies far down, among the s bands, which pull its lower mark down to −5.1 eV, so that isn't given as a value."]}, "run_times": {"this_property": ["Our DFT code, r²SCAN+rVV10 single point with density of states, 2 runs (10 atoms, 60 k-points, 616-point k-mesh for the density of states): 17 to 55 s each on 16 vCPUs.", "Of these, the runs added for the analysis of the shells (methods run: r²SCAN+rVV10) used 15 vCPU-minutes.", "Of these, the runs added for the analysis of the band edges (methods run: r²SCAN+rVV10) used 4.5 vCPU-minutes.", "A calculation may also rest on runs that weren't added for it."]}}